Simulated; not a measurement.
{"formula": "Y3MnS6", "space_group": "Cmc2_1", "property": "magnetic ordering temperature, exchange couplings and magnons", "method": {"name": "r²SCAN fit to collinear orders' energies, with a classical Monte Carlo", "program": "The DFT code and UppASD 6.0.2", "known_error": "On insulators in our tests, it came within a quarter of the measured ordering temperature for 8 of 17, and was mostly too high."}, "notes": ["These values belong to the calculated collinear order, which may well not be the real one, and another order would have others.", "The couplings are from the energies of collinear orders, with the relaxed crystal held. 14 runs were made, in cells of up to 40 atoms. The k-meshes have 24 to 48 points.", "The Curie–Weiss temperature is much rougher than an ordering temperature, and can have the wrong sign where couplings compete.", "With the same couplings, quantum spins S would have mean-field and Curie–Weiss temperatures (S + 1)/S times as large as these classical ones.", "For Cr, Mn, Fe and Ni, r²SCAN's couplings are about 1.2 to 2.2 times too strong (judging by Alaei et al., arXiv:2504.15764). Classical spins order too low, which partly hides that in the temperature.", "The remaining notes are on the crystal's structure and ground state.", "r²SCAN can choose the wrong magnetic order, or give one to a crystal that really has none."], "caution": "Some of these results are doubtful; see the notes after them.", "values": {"neel_temperature_K": null}, "structure": {"cell": {"a": 10.475, "b": 13.359, "c": 6.549}, "sites": [["Y", "4a", 0, 0.0983, 0], ["Y", "8b", 0.1809, 0.4024, 0.0779], ["Mn", "4a", 0, 0.2979, 0.6122], ["S", "4a", 0, 0.2786, 0.2604], ["S", "4a", 0, 0.4611, 0.7644], ["S", "8b", 0.1636, 0.0278, 0.2889], ["S", "8b", 0.1623, 0.233, 0.7971]], "relaxed_in": "r²SCAN", "starting_structure": "a calculated one from the Alexandria database"}, "ground_state": {"method": "r²SCAN", "program": "dft", "energy_above_hull_meV_per_atom": 83, "magnetic_order": "antiferromagnetic"}, "notes_on_the_results": {"notes": ["The fit is too poor for any of the figures below to be given as a value. Such a misfit comes from couplings of more than two spins, from orbitals that are filled differently in different orders, or from longer couplings than could be fitted.", "They are fitted to E = −Σ J e·e over pairs of unit vectors, so a positive J favours parallel spins. There are 5 couplings, out to 8.6 Å, which take in those of longer bonds. Of the couplings, 3 are too small to tell from none, and taken as none. The fit misses the energies by 0.90 meV per spin, where those energies span 6.0 meV per spin. The spins are Mn 4.0 μB, by the orders' net moments.", "The chief couplings in meV, each with the first atom's number of such neighbours and how their spins lie: Mn–Mn −1.08 (4 at 6.31 Å, half opposed), −1.07 (2 at 6.55 Å, opposed).", "All of one atom's couplings add up to: Mn +2.15 meV. In such a sum each counts as positive where it favours this order. In the model, parallel spins lie 4.3 meV per spin above this order, with the structure held.", "Cooled in UppASD, the model ends in a spiral or canted state, 0.54 meV per spin below this order. That gain is 33.4% of the cooled state's energy. In that state the Mn–Mn pairs at 6.31 Å that are parallel in this order have a mean cosine of −0.49, and the Mn–Mn pairs at 6.31 Å that are opposed in this order have a mean cosine of −0.49. The gain is under twice what the fit misses its own energies by, so it doesn't show which state is really lower.", "In a classical Monte Carlo (UppASD) the cooled state orders at 3.9 K, against 12 K in mean field. That state isn't the collinear order that was calculated. In one direction its order has next to no stiffness, since its layers or chains are hardly coupled or since couplings cancel, and a lone layer or chain of such spins never quite orders. So the Monte Carlo's figure is only an estimate: the temperature at which the order spreads across the finite sample that was simulated, or across one of its layers. Whether and where the real crystal orders would depend on its anisotropy and on quantum fluctuations, which are left out. The Curie–Weiss temperature is −25 K for these classical spins.", "The remaining notes are on the crystal's structure and ground state.", "Calculated moments can open a gap as narrow as this crystal's in one that is really a metal, as r²SCAN's do in TaSe₂, though a real gap may also be wider."]}, "run_times": {"this_property": ["r²SCAN single point, 14 runs (spin-polarised): from 14 s (20 atoms, 48 k-points) to 52 s (40 atoms, 30 k-points) on 16 vCPUs, summing to 6.8 min.", "UppASD, classical Heisenberg Monte Carlo temperature scan with the model's ground state (4 spins and 12 couplings per cell, supercells of some thousands of spins): 3.7 min on 16 vCPUs (Intel Xeon).", "Together these used 2.8 vCPU-hours."]}}